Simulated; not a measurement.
{"formula": "LaPd2Pt", "space_group": "P4/mmm", "property": "Bader charges", "method": {"name": "r²SCAN, with Bader's analysis of the density", "program": "our DFT code", "known_error": "In our tests on over 100 crystals, our DFT code's and VASP's mean charges of an element differed by 0.01 e in the median, and by about 0.3 e at most, in perchlorates, where our DFT code's match a calculation with all the electrons."}, "notes": ["A Bader charge is not an oxidation state: in a salt it's usually smaller, and in an alloy it also counts how the atoms share the space.", "Our own script averages the atoms' charges, and gives any maximum of the density on a bond between two like atoms of a non-metal or metalloid to those atoms.", "Electrons between the atoms, as in an electride, count as an atom's unless the density has a maximum there.", "The values leave out spin–orbit coupling."], "values": {"mean_charges_e": {"La": 1.52, "Pd": -0.36, "Pt": -0.79}, "mean_basin_volumes_Å3": {"La": 17.6, "Pd": 17.9, "Pt": 21.1}}, "structure": {"cell": {"a": 4.214, "c": 4.194}, "sites": [["La", "1a", 0, 0, 0], ["Pd", "2e", 0, 0.5, 0.5], ["Pt", "1c", 0.5, 0.5, 0]], "relaxed_in": "r²SCAN", "starting_structure": "a calculated one from the Alexandria database"}, "ground_state": {"method": "r²SCAN", "program": "our DFT code", "energy_above_hull_meV_per_atom": 33, "magnetic_order": "none"}, "notes_on_the_results": {"notes": ["The remaining notes are on the crystal's structure and ground state.", "Spin–orbit coupling takes the ground state's density of states at the Fermi level from 0.26 to 0.31 per eV per atom."]}, "run_times": {"this_property": ["Our DFT code, r²SCAN single point with Bader charges (4 atoms, 2,662 k-points): 21 s on 4 vCPUs (AMD EPYC)."]}}